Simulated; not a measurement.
{"formula": "KTlCoCl4", "space_group": "P2_1/m", "property": "band gap", "method": {"name": "HSE06, without phonons or spin–orbit coupling, but for the values that name the coupling", "program": "dft", "known_error": "In our tests on 44 magnetic insulators of 3d metals, HSE06 missed the measured gap, mostly an edge of absorption, by 0.7 eV on average, and was usually too wide."}, "notes": ["Whether the gap is direct is judged in the zone of the magnetic cell, which is twice as large as the crystal's primitive cell and folds its bands.", "Excitations within a partly filled d shell can absorb light far below this gap.", "That is with the moments along c, and is only an estimate, since a magnet's band edges may be other states in the two methods.", "The remaining notes are on the crystal's structure and ground state.", "r²SCAN+U+rVV10 can choose the wrong magnetic order, or give one to a crystal that really has none."], "structure": {"cell": {"a": 6.647, "b": 6.922, "c": 8.994, "beta": 110.65}, "sites": [["K", "2e", 0.1918, 0.25, 0.4139], ["Tl", "2e", 0.3188, 0.25, 0.969], ["Co", "2e", 0.7115, 0.25, 0.7827], ["Cl", "2e", 0.8835, 0.25, 0.0527], ["Cl", "2e", 0.9376, 0.25, 0.6447], ["Cl", "4f", 0.5133, 0.494, 0.2877]], "relaxed_in": "r²SCAN+U+rVV10 (U = 2.3 eV on Co)", "starting_structure": "a calculated one from the Alexandria database"}, "values": {"band_gap_eV": 4.27, "gap_type": "indirect, but nearly direct", "least_direct_gap_eV": 4.29, "band_gap_with_spin_orbit_eV": 4.25, "sizes_of_the_largest_moments_within_atomic_spheres_μB": {"Co": 2.58}}, "ground_state": {"method": "r²SCAN+U+rVV10", "program": "dft", "energy_above_hull_meV_per_atom": 16, "band_gap_eV": 3.35, "band_gap_with_spin_orbit_eV": 3.33, "magnetic_order": "antiferromagnetic"}, "notes_on_the_results": {"notes": ["The gap with spin–orbit coupling is HSE06's, less the 0.02 eV that the coupling takes from the gap in r²SCAN+U+rVV10 on this structure."]}, "run_times": {"this_property": ["HSE06 single point with band energies (28 atoms, 9 k-points, bands at 7 k-points, spin-polarised): 58 s on 32 vCPUs (Intel Xeon)."]}}